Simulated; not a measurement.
{"formula": "Mn2Co2RhPtAl2", "space_group": "P-4m2", "property": "orbital make-up of the electronic states", "method": {"name": "r²SCAN, with Löwdin's projections of the states", "program": "our DFT code", "known_error": "In our tests on 61 crystals, our DFT code and VASP agreed within 0.05 eV on a centre and 1 point on a share nine times in ten, but another choice of orbitals often changes a share by 10 to 60% of itself, and typically moves a centre by 0.1 eV, or by 0.3 for an early metal's d and 0.7 for a metal's p."}, "notes": ["Our DFT code projects the states on free atoms' orbitals, made orthogonal by Löwdin's method, and our own script averages over energy, so counts and shares are approximate.", "A shell's centre is the mean energy of the middle 80% of its filled states, over all its element's atoms, and its marks are the means around their 10% and 90% points. Its count includes its share of the bonds, so a formally empty shell has one too.", "Energies are from the Fermi level, and states are counted down to −12 eV, or −17 for Al 3p. A shell may have gaps between its marks, so its centre is a mean and needn't be a level. Weight in a distant band can pull a mark far out, and the centre too.", "Densities of states are of both spins, and are converged to about 5%, except beside narrow peaks and in dips. Those at the Fermi level are averaged over about 0.1 eV, so beside a steep edge they take in its tail.", "The rest of the states lies in shells that aren't named, such as most elements' outer s, or in no orbital, as between the atoms. Most metals' empty p shells aren't projected on, so their neighbours' counts and shares take in part of that weight.", "These states are calculated without spin–orbit coupling, which would split Pt 5d.", "The remaining notes are on the crystal's structure and ground state.", "r²SCAN puts the magnetic metals Cr, Fe and Co too low in energy beside many of their compounds, so one that has been made can seem unstable, most of all where that element is among its competing phases.", "r²SCAN can give a metal moments that are too large, or that the real one lacks, and can choose the wrong order."], "values": {"filled_shells": {"Mn 3d": {"electrons_per_atom": 5.6, "centre_eV": -2.33, "lower_mark_eV": -4.7, "upper_mark_eV": -0.7}, "Co 3d": {"electrons_per_atom": 7.9, "centre_eV": -1.63, "lower_mark_eV": -3.7, "upper_mark_eV": -0.6}, "Rh 4d": {"electrons_per_atom": 8.5, "centre_eV": -2.91, "lower_mark_eV": -4.8, "upper_mark_eV": -0.9}, "Pt 5d": {"electrons_per_atom": 9.0, "centre_eV": -4.23, "lower_mark_eV": -5.8, "upper_mark_eV": -1.7}, "Al 3p": {"electrons_per_atom": 2.5, "centre_eV": -3.69, "lower_mark_eV": -6.6, "upper_mark_eV": -0.9}}, "states_at_the_fermi_level_per_eV_per_atom": 0.31, "mean_states_per_eV_per_atom_in_ranges_from_the_fermi_level": {"−1.5 to 0 eV": 1.39, "−0.3 to 0 eV": 0.43, "0 to 0.3 eV": 0.26, "0 to 1.5 eV": 0.2}, "shares_at_the_fermi_level_percent": {"Mn 3d": 28, "Co 3d": 26, "Al 3p": 14, "Rh 4d": 13, "Pt 5d": 5, "the rest": 14}, "states_at_the_fermi_level_per_eV_per_atom_of_its_element": {"Mn 3d": 0.35, "Co 3d": 0.31, "Rh 4d": 0.31, "Pt 5d": 0.12, "Al 3p": 0.17}}, "structure": {"cell": {"a": 4.177, "c": 5.913}, "sites": [["Mn", "2g", 0, 0.5, 0.2453], ["Co", "1a", 0, 0, 0], ["Co", "1c", 0.5, 0.5, 0.5], ["Rh", "1b", 0.5, 0.5, 0], ["Pt", "1d", 0, 0, 0.5], ["Al", "2g", 0, 0.5, 0.7547]], "relaxed_in": "r²SCAN", "starting_structure": "a calculated one from the Open Quantum Materials Database"}, "ground_state": {"method": "r²SCAN", "program": "our DFT code", "energy_above_hull_meV_per_atom": 49, "magnetic_order": "ferromagnetic"}, "notes_on_the_results": {"notes": ["Within 1.5 eV of the Fermi level the density of states, per eV and atom and averaged over about 0.1 eV, is highest (2.17) at −1.45 eV. It stays above half of that from −1.88 to −0.53 eV, which reaches beyond those 1.5 eV. Within 1.5 eV of the Fermi level it is lowest (0.15) at +1.15 eV."]}, "run_times": {"this_property": ["Our DFT code, r²SCAN single point with density of states (8 atoms, 486 k-points, 2,816-point k-mesh for the density of states, spin-polarised): 55 s on 16 vCPUs (AMD EPYC)."]}}